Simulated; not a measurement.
{"step": "CH3C(CH3)NC(CH3)NC(CH2)CH2* → CH3C(CH2)NC(CH3)NC(CH2)CH2* + H*", "face": "Cu(111)", "about": "Part of a network of reactions for the thermal atomic layer deposition of Cu on itself. The slab was cut from the crystal at rev-vdW-DF2's lattice (a = 3.608 Å), and is 6.2 Å thick, with its lowest 50% of atoms held. In rev-vdW-DF2's tests of this slab with Cl, CO and an adatom, a finer k-mesh than the energies' moved an energy of adsorption by up to 0.02 eV (1.4%), a wider cell (where the site was the same) by 0.03 eV (2.2%), and more held layers by 0.04 eV (3.0%), where the percentages are of those energies' mean size.", "method": "Plane-wave PAW DFT in our DFT code. rev-vdW-DF2 made the structures and vibrations, from starts that learned potentials proposed, and r²SCAN+rVV10, optB88-vdW and RPBE are single points on those structures. optB88-vdW is close kin to rev-vdW-DF2, so their agreement shows little, and RPBE has no dispersion, so it binds large fragments too weakly. A star marks what is adsorbed. Each fragment is alone in its cell on a clean face, where a film that grows is crowded and rough. Energies are electronic, with no zero-point energy unless they say so. The slab is Cu100, with its lowest 50 atoms held, in a cell of 1.41 nm² by 25 Å, with a dipole correction. Its k-mesh is 2×2 shifted for structures and 3×3 shifted for energies, which are extrapolated from a Gaussian smearing of 0.2 eV. Each energy had a search for lower electronic states. rev-vdW-DF2's also tested for a magnet, and the other methods have spin only where it found one. Wavenumbers are with the slab held still, so by the reduced mass the stretch of a bond to one of its atoms is too low, by up to about half where that atom is much the lighter. Reactants and products are each at their lowest found, and apart, from runs that aren't among those timed here. Atoms count as bonded within 1.22 times the sum of their covalent radii plus 0.1 Å, and hollows of different stacking aren't told apart.", "search": "The learned potential PET-MAD began 18 scans and 40 guesses with the bonds half made, and refined the lowest, which it also tried at 24 other places. Another learned potential climbed from 32 copies of the lowest tops. DFT tried 4 of the lowest paths, and a lower one may exist. Moves between sites and conformers are taken to be faster than the step. One calculator jumped between all these structures, which is the likely cause of any warning on its trajectory's energy.", "known_errors": ["Against 15 barriers of small molecules on Ru, Rh, Ir and NiAl, derived from measurements (three are those of functionals that match molecular beams, one of them RPBE), the mean absolute error was 0.41 eV (46% of the mean size) in rev-vdW-DF2, 0.50 (55%) in r²SCAN+rVV10, 0.35 (39%) in optB88-vdW and 0.16 (18%) in RPBE. On average rev-vdW-DF2 put the 7 from the gas 0.56 eV (77%) too low, the 5 splittings on the surface 0.29 eV (31%) too low and the 3 recombinations 0.28 eV (22%) too high. In rev-vdW-DF2, 29 differences between them of over 0.2 eV (0.87 on average) were 58% off, and 86% had the right sign. So rev-vdW-DF2 missed our pass mark (0.2 eV and 25%, with differences under 50% off and 85% right in sign). RPBE met it. Trends between faces are barely tested. No measured case had a halogen, a precursor or a large ligand, or was on Mo or a silicide.", "A random 162 steps were searched again on PET-MAD alone, about three times as hard and from another seed. In rev-vdW-DF2 its top was over 0.1 eV lower (about 14% of a typical barrier) in 24, and that much higher in 11. Only 10 of the lower ones were converged saddles that lead to the products, and those were at most 0.5 eV lower.", "As a test of the program alone, VASP made r²SCAN+rVV10 single points on the same structures for 1099 steps of smaller fragments without spin. Its barriers differed from our DFT code's by a mean 0.004 eV (0.6% of their mean size), and by at most 0.03."], "outcome": "The top is a saddle that was converged on DFT's forces, with a negative curvature along its mode. DFT relaxations from its two sides gave the structures before and after it. Those could stop at 0.05 eV/Å, so either may be a shelf and no true minimum.", "top_above_the_reactants_eV": {"rev-vdW-DF2": 0.67, "r²SCAN+rVV10": 0.59, "optB88-vdW": 0.75, "RPBE": 1.05, "range": "0.46 eV, 60% of their mean size (0.16 eV without RPBE)"}, "reaction_energy_eV": {"rev-vdW-DF2": 0.07, "r²SCAN+rVV10": -0.19, "optB88-vdW": 0.14, "RPBE": 0.55, "range": "0.74 eV, 312% of their mean size (0.33 eV without RPBE)", "signs": "differ"}, "rates": {"about": "By transition-state theory, at kT/h over the highest in free energy of the top and the two sides, with no tunnelling, diffusion or count of equivalent paths. Where two fragments meet, a constant is per site, and is to be multiplied by both coverages. The adsorbate's atoms vibrate harmonically on a rigid slab, with imaginary modes and those under 50 cm⁻¹ raised to that, which understates the entropy of what is loosely bound.", "°C": [200, 300, 400], "forward": {"rev-vdW-DF2_zero_point_change_to_the_top_eV": -0.2, "rev-vdW-DF2_prefactor_over_the_top_at_300_°C_per_s": "6.5e+11", "log10_rate_constant_per_s": {"rev-vdW-DF2": [6.8, 7.7, 8.3], "r²SCAN+rVV10": [7.6, 8.4, 8.9], "optB88-vdW": [5.9, 7.0, 7.8], "RPBE": [2.7, 4.3, 5.5], "range": [4.9, 4.1, 3.4], "range_without_RPBE": [1.7, 1.4, 1.1]}}, "backward": {"rev-vdW-DF2_zero_point_change_to_the_top_eV": -0.07, "rev-vdW-DF2_prefactor_over_the_top_at_300_°C_per_s": "1.4e+13", "log10_rate_constant_per_s": {"rev-vdW-DF2": [7.4, 8.5, 9.2], "r²SCAN+rVV10": [5.5, 6.9, 7.9], "optB88-vdW": [7.3, 8.4, 9.2], "RPBE": [8.5, 9.4, 10.0], "range": [3.0, 2.5, 2.1], "range_without_RPBE": [1.9, 1.6, 1.3]}}}, "in_rev-vdW-DF2": {"apart": {"CH3C(CH3)NC(CH3)NC(CH2)CH2*": "C to 1 Cu (×2); N to 1 Cu", "CH3C(CH2)NC(CH3)NC(CH2)CH2*": "C to 1 Cu (×3); N to 1 Cu (×2)", "H*": "H to 3 Cu"}, "along_the_path": {"before": {"eV_against_the_top_on_the_structures_mesh": -0.65, "parting_C16–H19_Å": 1.11, "bonded": "C to 1 Cu (×2); N to 1 Cu"}, "top": {"eV_against_the_top_on_the_structures_mesh": 0.0, "parting_C16–H19_Å": 1.59, "bonded": "C to 1 Cu (×2); N to 1 Cu (×2); H to 1 Cu"}, "after": {"eV_against_the_top_on_the_structures_mesh": -0.51, "parting_C16–H19_Å": 2.79, "bonded": "C to 1 Cu (×2); N to 1 Cu (×2); H to 3 Cu"}}, "at_the_top": {"bonds_to_the_slab_Å": {"C1–Cu(s)": [2.07], "C5–Cu(s)": [2.16], "N8–Cu(s)": [1.95], "N14–Cu(s)": [2.08], "H19–Cu(s)": [1.79]}, "own_bonds_Å": {"C1–C4": 1.44, "C4–C5": 1.41, "C4–N8": 1.41, "N8–C9": 1.33, "C9–C10": 1.51, "C9–N14": 1.33, "N14–C15": 1.39, "C15–C16": 1.39, "C15–C20": 1.49}, "bader_charge_e": -0.68, "bader_charges_e": {"C1": -0.17, "C4": 0.32, "C5": -0.16, "N8": -1.17, "C9": 1.06, "C10": 0.02, "N14": -1.18, "C15": 0.41, "C16": -0.08, "C20": 0.01}, "work_function_eV": {"clean": 5.04, "with_it": 4.0}, "d_band_centre_of_the_bonded_atoms_when_clean_eV": -2.45, "largest_move_of_a_slab_atom_Å": 0.17, "wavenumbers_cm-1": "949i 49 58 84 92 113 126 144 150 191 208 232 257 276 303 328 405 445 466 475 501 521 555 561 645 661 712 729 773 808 834 873 892 938 961 973 983 991 1009 1025 1070 1088 1254 1272 1304 1332 1340 1350 1393 1410 1415 1421 1429 1439 1447 1475 1506 2760 2954 2988 2997 3015 3031 3033 3039 3041 3077 3119 3123", "structure_Å": "C1 0.00 0.00 2.13; H2 -0.98 0.36 2.47; H3 0.84 0.57 2.54; C4 0.15 -1.43 2.16; C5 1.40 -2.09 2.29; H6 1.40 -3.16 2.49; H7 2.26 -1.53 2.65; N8 -1.00 -2.20 1.87; C9 -1.52 -3.11 2.68; C10 -1.14 -3.12 4.14; H11 -0.33 -3.84 4.33; H12 -0.80 -2.13 4.46; H13 -2.00 -3.43 4.75; N14 -2.47 -3.91 2.20; C15 -3.10 -4.92 2.92; C16 -4.48 -5.00 2.84; H17 -5.00 -5.82 3.35; H18 -5.06 -4.09 2.69; H19 -4.70 -5.44 1.33; C20 -2.28 -6.09 3.36; H21 -1.36 -5.80 3.88; H22 -1.96 -6.65 2.45; H23 -2.86 -6.78 3.99; Cu(s) -0.06 0.37 0.09; Cu(s) 1.32 -1.94 0.13; Cu(s) -1.43 -1.92 -0.01; Cu(s) -2.63 -4.12 0.14; Cu(s) -3.94 -6.35 -0.02"}}, "notes": ["Whatever has over nine atoms other than H is in a wider cell than the rest. Each energy is taken against its own cell's clean slab."], "run_times": ["a search for a fragment's poses with the learned potential PET-MAD (123 atoms): 1,702 s on 16 vCPUs (AMD EPYC).", "a search for a step's saddles with the learned potential PET-MAD (123 atoms): 2,096 s on 16 vCPUs (Intel Xeon).", "rev-vdW-DF2 search for a saddle and its ends in our DFT code, with the learned potential PET-MAD choosing the steps, 2 runs (123 atoms): 4,464 to 6,867 s each on 16 vCPUs (Intel Xeon).", "rev-vdW-DF2 relaxation of a slab in our DFT code (100 atoms): 52 s on 16 vCPUs (AMD EPYC).", "rev-vdW-DF2 single point on a slab in our DFT code, with a search for lower electronic states, 3 runs (100 to 123 atoms): 39 to 812 s each on 16 vCPUs (AMD EPYC, Intel Xeon).", "r²SCAN+rVV10 single point on a slab in our DFT code, with a search for lower electronic states, 2 runs (100 to 123 atoms): 264 to 919 s each on 16 vCPUs (AMD EPYC, Intel Xeon).", "optB88-vdW single point on a slab in our DFT code, with a search for lower electronic states, 2 runs (100 to 123 atoms): 194 to 320 s each on 16 vCPUs (Intel Xeon).", "RPBE single point on a slab in our DFT code, with a search for lower electronic states, 2 runs (100 to 123 atoms): 118 to 172 s each on 16 vCPUs (Intel Xeon).", "searches for saddles and their ends with a learned potential, and not DFT (123 atoms): 36 s on one shared H100.", "rev-vdW-DF2 force constants of an adsorbate by finite differences in our DFT code, 4 runs (123 atoms): 1,677 to 2,662 s each on 16 vCPUs (AMD EPYC, Intel Xeon)."]}